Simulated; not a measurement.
{"formula": "LaTi0.25Y0.75O3", "space_group": "Pnma", "property": "random alloy", "of": {"alloy": "LaTi1-xYxO3", "x": 0.75}, "method": {"name": "r²SCAN+U (U = 1.4 eV on Ti) on a special quasirandom cell of 80 atoms, at 0 K and without the entropy of mixing; the gap is HSE06's without spin–orbit coupling, from that cell's highest filled level to its lowest empty one", "program": "The DFT code, and icet 4.0 for the arrangement", "known_error": "In our tests on seven magnetic oxides of Ti or V, HSE06's gap was 0.9 to 2.2 eV wider than the measured one."}, "notes": ["The gap is that of one small arrangement, whose outermost levels may lie on a few atoms, so it can differ in a larger cell.", "In our tests two codes' mixing energies differed by up to 1.3 meV per atom, which here would be 0.03 eV in the interaction parameter.", "HSE06 can hold up the moments of an open d shell, and open a false gap in a compound that is really a metal, or make a real gap far too wide.", "r²SCAN+U can choose the wrong magnetic order for an end member, or give one to a crystal that really has none.", "The cell holds only 4 Ti atoms, so it is a rough stand-in for a random alloy.", "The distances are means over each shared site's 6 nearest atoms."], "caution": "Some of these results are doubtful; see the notes after them.", "values": {"band_gap_eV": 2.53, "mixing_energy_meV_per_atom": 21.1, "interaction_parameter_eV_per_shared_site": 0.563, "formation_energy_eV_per_atom": -3.761, "net_spin_moment_μB_per_atom": 0.0, "mean_sizes_of_spin_moments_in_atomic_spheres_μB": {"Ti": 0.68}, "density_g_per_cm3": 6.03, "volume_Å3_per_atom": 14.62, "volume_above_vegards_law_percent": 0.3, "mean_nearest_neighbour_distances_Å": {"Ti–O": 2.1, "Y–O": 2.25}}, "structure": {"cell": {"a": 6.013, "b": 8.356, "c": 5.819}, "sites": [["La", "4c", 0.0512, 0.25, 0.4863], [{"Ti": 0.25, "Y": 0.75}, "4a", 0, 0, 0], ["O", "4c", 0.4493, 0.25, 0.6202], ["O", "8d", 0.1956, 0.5626, 0.6947]], "relaxed_in": "r²SCAN+U", "starting_structure": "one between the relaxed LaTiO3 and LaYO3, both begun in the structure of LaTiO3, which is a measured one from the Crystallography Open Database"}, "ground_state": {"method": "r²SCAN+U", "program": "dft", "energy_above_hull_meV_per_atom": 33}, "notes_on_the_results": {"notes": ["LaYO3 keeps this space group, but differs much from LaTiO3 in its atoms' places or its cell's shape, and the mixing energy and Vegard's law are taken from that form.", "Among measured and predicted phases the hull is of La2O3 (P-3m1), Y2O3 (Ia-3) and LaTiO3 (Pnma), and lies 12 meV per atom below those end members.", "The cell's spins were started in the antiferromagnetic order that was found for LaTiO3, with its ions' orbitals filled as in the end members. No other start was tried, so a lower state may exist, and a real alloy's spins may be disordered. The mixing energy is taken from each end member's own lowest state, which for LaYO3 has no moments.", "A U can give moments to a compound with one d electron that really has none, as it does the metal SrVO₃, and VO₂, whose ions really pair. An end member here has similarly small moments, so the alloy's values may share that doubt.", "The structure is the supercell's average, in LaTiO3's symmetry, and the atoms lie up to 0.29 Å from its sites. A learned potential took the relaxation's first steps, and DFT finished it.", "The formation energy is relative to double hcp La, Ti's fitted energy, hcp Y (ferromagnetic in r²SCAN, unlike the real metal; the moments lower that metal by about 40 meV per Y atom) and O₂'s fitted energy."]}, "run_times": {"this_property": ["r²SCAN+U single point, 11 runs (20 atoms): from 8 s (72 k-points, light settings) to 18 s (90 k-points, spin-polarised, light settings) on 4 vCPUs (AMD EPYC), summing to 2.7 min.", "r²SCAN+U single point, 20 runs (spin-polarised): from 9 s (20 atoms, 72 k-points, light settings) to 35 s (20 atoms, 150 k-points) on 16 vCPUs (AMD EPYC), summing to 6.9 min.", "r²SCAN+U search for the lowest filling of the orbitals, 2 runs (20 atoms, 18 k-points, spin-polarised, light settings): 11 to 94 s each on 4 vCPUs (AMD EPYC).", "r²SCAN+U relaxation, 3 runs (20 atoms, spin-polarised): from 22 s (36 k-points, 8 steps) to 52 s (72 k-points, 9 steps) on 16 vCPUs (AMD EPYC), summing to 1.7 min.", "r²SCAN+U single point with band energies, 2 runs (20 atoms, 150 k-points, spin-polarised): 21 s (bands at 43 k-points) and 26 s (bands at 96 k-points) on 16 vCPUs (AMD EPYC).", "The learned potential PET-MAD, first guess at the structure, which DFT may not use (20 atoms): 13 s on 4 vCPUs (AMD EPYC).", "r²SCAN single point, 3 runs (20 atoms): from 15 s (36 k-points, spin-polarised) to 22 s (144 k-points) on 4 vCPUs (AMD EPYC), summing to 55 s.", "r²SCAN relaxation (20 atoms, 36 k-points, 6 steps): 8 s on 16 vCPUs (AMD EPYC).", "r²SCAN relaxation (20 atoms, 24 k-points, 6 steps): 21 s on 4 vCPUs (AMD EPYC).", "r²SCAN single point with band energies, 3 runs (20 atoms, 144 k-points): from 10 s (bands at 15 k-points) to 17 s (bands at 73 k-points) on 16 vCPUs (AMD EPYC), summing to 38 s.", "The learned potential PET-OMat, relaxations of the shaken end members, with the choice of their supercell (80 atoms): 22 s on 4 vCPUs (Intel Xeon).", "icet and the learned potential PET-OMat, search for a special quasirandom structure, and its relaxation to start DFT from (80 atoms): 27 s on 4 vCPUs (Intel Xeon).", "r²SCAN+U relaxation (80 atoms, 12 k-points, spin-polarised, 8 steps): 6.2 min on 16 vCPUs (AMD EPYC).", "r²SCAN+U single point (80 atoms, 48 k-points, spin-polarised): 7.7 min on 16 vCPUs (AMD EPYC).", "r²SCAN+U single point with band energies, 2 runs (80 atoms, 48 k-points, spin-polarised): 10 min (bands at 29 k-points) and 24 min (bands at 50 k-points) on 16 vCPUs (AMD EPYC).", "HSE06 single point (80 atoms, 4 k-points, spin-polarised): 2.9 min on 32 vCPUs (AMD EPYC).", "Together these used 18 vCPU-hours.", "Its runs, timed or not, include those on its pure end members."]}}